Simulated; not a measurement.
{"formula": "Y3Pd2Ag", "space_group": "Cmmm", "property": "optical response and colour of a metal", "method": {"name": "r²SCAN", "program": "dft", "known_error": "In our tests on 21 metals, its reflectance near 633 nm missed the measured one by 4 percentage points in the median, but by 19 to 28 in copper, TiN and AuAl₂, and in an earlier test by 38 in VN."}, "notes": ["The spectrum is that of independent particles, without local fields or spin–orbit coupling. The free electrons' damping isn't calculated, but taken as 0.1 eV. The transitions between bands are smeared by 0.1 eV, and their lifetimes, which would smooth peaks and dips, are left out.", "A reflectance is a flat surface's at normal incidence, and the colour is that of its mirror reflection in daylight. They and ε are means over polarisations. The film is free-standing and has that mean ε, and the sunlight is AM1.5G. The sphere is far smaller than the wavelength, and a value for a range is a mean over photon energy.", "The lowest plasmon is taken as the first energy at which ε₁ rises through zero with an ε₂ under 2, or under 5 if that zero is sharp. The strongest peak of energy loss can lie far higher. Over 8 eV ε₁ often grazes zero, so the plasmon can be many eV wide, and another zero could have counted. Its energy hasn't been tested against measurement."], "values": {"unscreened_plasma_energy_of_free_electrons_eV": 5.67, "least_unscreened_plasma_energy_over_polarisations_eV": 5.23, "polarisation_of_plasmon_and_onset": "along c", "lowest_plasmon_eV": 10.91, "interband_onset_eV": null, "reflectance_percent": {"450 nm": 31, "550 nm": 48, "633 nm": 55, "650 nm": 55}, "permittivity_at_633_nm": {"ε1": -5.1, "ε2": 9.4}, "interband_ε2": {"0.5 eV": 35, "0.75 eV": 13, "1 eV": 9.9, "1.25 eV": 8.4, "1.5 eV": 7.5, "2 eV": 8.5, "3 eV": 5.0, "5 eV": 8.8}, "plasmonic_quality_−ε1/ε2_at_633_nm": 0.54, "colour_CIELAB": {"L*": 75, "a*": 1, "b*": 20, "C*": 20}, "sunlight_absorbed_by_an_opaque_piece_percent": 39, "daylight_through_a_10_nm_film_percent": 50, "width_of_hyperbolic_range_eV": 0.0, "absorption_of_a_small_sphere_in_water_um2_per_um3": {"400 to 700 nm": 33, "700 to 1350 nm": 9.0}, "mean_interband_ε2_from_800_to_2500_nm": 12}, "structure": {"cell": {"a": 5.034, "b": 14.976, "c": 3.531}, "sites": [["Y", "2a", 0, 0, 0], ["Y", "4i", 0, 0.3283, 0], ["Pd", "4j", 0, 0.1642, 0.5], ["Ag", "2c", 0.5, 0, 0.5]], "relaxed_in": "r²SCAN", "starting_structure": "a calculated one from the Alexandria database"}, "ground_state": {"method": "r²SCAN", "program": "dft", "energy_above_hull_meV_per_atom": 30, "magnetic_order": "none"}, "notes_on_the_results": {"notes": ["The free electrons' plasma energy is 5.67 eV (5.8 along a, 5.2 along b and 5.9 along c). The plasmon is given for light polarised along c, where the crystal conducts best. That polarisation's ε₁ first rises through zero at 2.71 eV, but with an ε₂ of 4.9 that is too damped to count as a plasmon. With such a loss a zero counts only if its width is under a fifth of its energy, and this one's width is 1.42 eV. The lowest zero that is sharp, or has little loss, is the plasmon at 10.91 eV.", "Up to 8 eV, the mean ε₂ of the transitions between bands has local peaks of 9.5 at 1.8 eV and 8.9 at 4.9 eV. For light polarised along c, the ε₂ of the transitions between bands is already over 1 at 0.3 eV, the lowest energy that is looked at, so no onset is given. A clear window, in which it stays under 1 just above the plasmon, is looked for only where the plasmon lies under 5 eV.", "At 633 nm, depending on the polarisation, it reflects 55% along a, 54% along b and 57% along c, a contrast of 3 points.", "Between 0.5 and 5 eV, a small sphere of it in water absorbs with its most prominent peak at 2.55 eV, where its cross-section for each volume is 41 μm² per μm³ and ε is −1.0 + 5.3i for the polarisation that absorbs most. The sphere's plasmon needs ε₁ near −3.5 and a small ε₂.", "From 5.55 eV to 5.65 eV, ε₁ is negative for one polarisation and positive for another. But to count as hyperbolic it has to be larger in size than ε₂ in both, and no such range is 0.05 eV wide. Within that stretch it comes nearest at 5.60 eV, where ε is −0.07 + 8.7i along a, −0.19 + 8.8i along b and 0.18 + 8.6i along c."]}, "run_times": {"this_property": ["r²SCAN single point with independent-particle optics (6 atoms, 432 k-points, 216-point k-mesh for the optics, 111 bands, k·p interpolation between the k-points): 74 s on 4 vCPUs (Intel Xeon)."]}}